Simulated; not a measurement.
{"formula": "NaCuO", "space_group": "I4/mmm", "property": "orbital make-up of the electronic states", "method": {"name": "r²SCAN, with Löwdin's projections of the states", "program": "our DFT code", "known_error": "In our tests on 61 crystals, our DFT code and VASP agreed within 0.05 eV on a centre and 1 point on a share nine times in ten, but another choice of orbitals often changes a share by 10 to 60% of itself, and typically moves a centre by 0.1 eV, or by 0.3 for an early metal's d and 0.7 for a metal's p."}, "notes": ["Our DFT code projects the states on free atoms' orbitals, made orthogonal by Löwdin's method, and our own script averages over energy, so counts and shares are approximate.", "A shell's centre is the mean energy of the middle 80% of its filled states, over all its element's atoms, and its marks are the means around their 10% and 90% points. Its count includes its share of the bonds, so a formally empty shell has one too.", "What a shell has below the lowest energy that is counted, as in the 2s bands of N, O and F, is left out, so its count can be short.", "Energies are from the valence-band top, and states are counted down to −12 eV. A shell may have gaps between its marks, so its centre is a mean and needn't be a level. Weight in a distant band can pull a mark far out, and the centre too.", "The shares of the highest filled and the lowest empty state are means over any states that are degenerate with them. Those within 0.3 eV can differ, since a flatter band nearby can outweigh that state.", "The remaining notes are on the crystal's structure and ground state.", "r²SCAN puts Cu's and Ag's filled d levels too high, so such a compound's gap is typically 0.8 to 1.5 eV too narrow, and can close."], "caution": "Some of these results are doubtful; see the notes after them.", "values": {"filled_shells": {"Cu 3d": {"electrons_per_atom": 9.6, "centre_eV": -1.71, "lower_mark_eV": -3.9, "upper_mark_eV": -0.5}, "O 2p": {"electrons_per_atom": 5.2, "centre_eV": -3.66, "lower_mark_eV": -5.4, "upper_mark_eV": -0.6}}, "shares_within_0.3_eV_of_the_valence_band_top_percent": {"Cu 3d": 58, "O 2p": 32, "the rest": 10}, "shares_within_0.3_eV_of_the_conduction_band_bottom_percent": {"Cu 3d": 14, "O 2p": 13, "the rest": 73}, "shares_of_the_highest_filled_state_percent": {"Cu 3d": 51, "O 2p": 48, "the rest": 1}, "shares_of_the_lowest_empty_state_percent": {"Cu 3d": 29, "O 2p": 3, "the rest": 68}}, "structure": {"cell": {"a": 8.748, "c": 4.665}, "sites": [["Na", "8i", 0.3268, 0, 0], ["Cu", "8h", 0.3511, 0.3511, 0], ["O", "8j", 0.2052, 0.5, 0]], "relaxed_in": "r²SCAN", "starting_structure": "a measured one from the Crystallography Open Database"}, "ground_state": {"method": "r²SCAN", "program": "our DFT code", "energy_above_hull_meV_per_atom": 0, "magnetic_order": "none"}, "notes_on_the_results": {"notes": ["The rest of the states lies in shells that aren't named, such as most elements' outer s, or in no orbital, as between the atoms. At the conduction-band bottom it is so large that the named shells are a poor description. Most metals' empty p shells aren't projected on, so their neighbours' counts and shares take in part of that weight."]}, "run_times": {"this_property": ["Our DFT code, r²SCAN single point with density of states (12 atoms, 6×6×6 k-mesh, 14×14×14 k-mesh for the density of states): 18 s on 16 vCPUs (AMD EPYC)."]}}